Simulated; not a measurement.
{"formula": "CaNi2(PO4)2", "space_group": "C2/c", "property": "dielectric response", "method": {"name": "r²SCAN+U (U = 2.4 eV on Ni) finite displacements for the vibrations and the Born charges, by forces and Berry phases, and HSE06 perturbation theory for the electronic permittivity, at 0 K, in its magnetic order and averaged over that order's domains", "program": "dft", "known_error": "In our tests of this method on magnetic insulators in which HSE06 gave a value, most of them with a U, the electronic permittivity was typically 5% from the measured one (12 crystals, whose mean errors reached 10%), and the static one typically 7% (15, many measured at room temperature, whose mean errors reached 21%)."}, "notes": ["Perturbation theory here doesn't take r²SCAN with spin, so the electronic permittivity is HSE06's, on the same structure.", "The indices and the reflectance, at normal incidence, hold well below the gap and above the vibrations, and the polarisability is by Clausius and Mossotti's relation. A single permittivity is a mean over directions, and the single index and the reflectance follow from the mean electronic permittivity. The principal indices are listed lowest first, and the birefringence is their spread.", "Tensors have x along a and y in the plane of a and b, and a Born tensor is that of the atom at its site's listed position, with a row for each direction of the field. An element's sites are numbered in the structure's order.", "The listed frequencies are harmonic, at Γ and transverse, with each degenerate set given once. Stability away from Γ wasn't calculated.", "The remaining notes are on the crystal's structure and ground state.", "In our tests on oxides of divalent Mn or Ni, the gap in r²SCAN with a U was mostly too narrow, by up to 1.8 eV.", "r²SCAN+U can choose the wrong magnetic order, or give one to a crystal that really has none."], "caution": "Some of these results are doubtful; see the notes after them.", "values": {"static_permittivity": null, "electronic_permittivity": 2.94, "ionic_permittivity": null, "refractive_index": 1.72, "principal_refractive_indices": [1.702, 1.72, 1.724], "birefringence": 0.023, "reflectance_below_the_gap": 0.069, "electronic_polarisability_Å3_per_formula_unit": 14.4, "static_permittivity_tensor": null, "electronic_permittivity_tensor": [[2.95, 0, -0.04], [0, 2.96, 0], [-0.04, 0, 2.92]], "born_charges_e": [{"site": "Ca", "mean": 2.5, "tensor": [[2.6, -0.02, -0.04], [-0.04, 2.45, 0.04], [-0.02, 0.19, 2.44]]}, {"site": "Ni1", "mean": 2.18, "tensor": [[2.24, 0.17, -0.16], [0.17, 2.41, 0.2], [-0.22, 0.02, 1.89]]}, {"site": "Ni2", "mean": 2.29, "tensor": [[2.12, 0, 0.15], [0, 1.91, 0], [-0.16, 0, 2.84]]}, {"site": "Ni3", "mean": 2.1, "tensor": [[2.13, -0.14, -0.21], [-0.24, 2.05, -0.2], [-0.09, -0.14, 2.11]]}, {"site": "P1", "mean": 3.57, "tensor": [[3.54, -0.13, -0.12], [0.1, 3.93, -0.07], [0.02, -0.06, 3.25]]}, {"site": "P2", "mean": 3.63, "tensor": [[3.83, 0.14, 0.16], [0.17, 3.48, 0.18], [0.1, -0.2, 3.58]]}, {"site": "O1", "mean": -1.8, "tensor": [[-1.42, -0.23, -0.04], [-0.07, -2.67, 0.21], [-0.12, 0.15, -1.31]]}, {"site": "O2", "mean": -1.68, "tensor": [[-1.32, -0.16, 0.27], [-0.12, -1.72, 0.67], [0.21, 0.72, -2.0]]}, {"site": "O3", "mean": -1.76, "tensor": [[-1.95, 0.27, -0.63], [0.23, -1.84, 0.18], [-0.58, 0.21, -1.51]]}, {"site": "O4", "mean": -1.82, "tensor": [[-2.45, 0.39, 0.71], [0.27, -1.41, 0.01], [0.68, -0.04, -1.59]]}, {"site": "O5", "mean": -1.72, "tensor": [[-2.61, -0.05, -0.13], [-0.06, -0.95, -0.1], [-0.24, -0.06, -1.6]]}, {"site": "O6", "mean": -1.73, "tensor": [[-1.53, -0.35, 0.3], [-0.29, -1.35, 0], [0.39, 0.11, -2.32]]}, {"site": "O7", "mean": -1.78, "tensor": [[-1.53, -0.07, -0.33], [-0.06, -1.83, -0.66], [-0.26, -0.52, -1.97]]}, {"site": "O8", "mean": -1.74, "tensor": [[-1.47, -0.32, 0.06], [-0.3, -2.3, -0.42], [0.1, -0.45, -1.45]]}], "infrared_active_frequencies_cm-1": [27, 45, 50, 51, 98, 107, 111, 122, 139, 140, 142, 153, 167, 171, 172, 173, 180, 194, 204, 208, 212, 219, 225, 237, 241, 243, 257, 258, 264, 273, 278, 290, 301, 306, 309, 310, 318, 323, 351, 354, 366, 370, 412, 414, 439, 442, 478, 481, 531, 532, 541, 546, 549, 552, 584, 587, 602, 606, 613, 614, 632, 635, 936, 938, 965, 978, 987, 990, 992, 999, 1031, 1033, 1048, 1077, 1092, 1113, 1125, 1152], "permittivity_that_each_adds": null, "other_optical_frequencies_cm-1": [84, 90, 101, 110, 121, 128, 132, 140, 146, 149, 154, 158, 163, 167, 171, 178, 185, 194, 201, 207, 216, 218, 227, 231, 247, 256, 262, 266, 277, 287, 291, 316, 320, 321, 332, 339, 345, 372, 387, 402, 406, 446, 447, 470, 470, 502, 503, 552, 553, 562, 565, 581, 589, 604, 604, 610, 625, 632, 635, 936, 937, 960, 963, 984, 984, 1000, 1000, 1029, 1029, 1053, 1058, 1073, 1102, 1154, 1163], "highest_polar_longitudinal_frequency_cm-1": 1180}, "structure": {"cell": {"a": 16.704, "b": 4.939, "c": 16.78, "beta": 117.89}, "sites": [["Ca", "8f", 0.1561, 0.1635, 0.1439], ["Ni", "4c", 0.25, 0.25, 0], ["Ni", "4e", 0, 0.1386, 0.25], ["Ni", "8f", 0.0955, 0.205, 0.4603], ["P", "8f", 0.0144, 0.2927, 0.6117], ["P", "8f", 0.217, 0.223, 0.3688], ["O", "8f", 0.0219, 0.3975, 0.1293], ["O", "8f", 0.0537, 0.1248, 0.6982], ["O", "8f", 0.0861, 0.2177, 0.9515], ["O", "8f", 0.0726, 0.2212, 0.5654], ["O", "8f", 0.119, 0.2389, 0.3545], ["O", "8f", 0.2253, 0.3222, 0.2877], ["O", "8f", 0.2237, 0.0873, 0.5505], ["O", "8f", 0.2465, 0.4344, 0.1038]], "relaxed_in": "r²SCAN+U (U = 2.4 eV on Ni)", "starting_structure": "a calculated one from the Materials Project"}, "ground_state": {"method": "r²SCAN+U", "program": "dft", "energy_above_hull_meV_per_atom": 12, "magnetic_order": "antiferromagnetic"}, "notes_on_the_results": {"notes": ["The static permittivity is too unsure to count as a result. It rests on a polar vibration so soft, at 27 cm⁻¹, that a small error in the forces would change it by more than a fifth. As calculated, the static permittivity would be 8.11 along b, and from 10.5 to 18.6 in the plane of a and c, with a mean of 12.4. The polar vibrations' mean frequency, weighted by what each adds and taken over inverse squares, is only roughly 44 cm⁻¹.", "The lowest optical vibration's kinetic energy is 46% Ni, 33% O and 12% P, and the highest one's 58% O and 42% P.", "The structure's symmetry forbids piezoelectricity.", "For comparison, the crystal was relaxed again and calculated wholly in PBEsol, with a U of 6.2 eV on Ni. Its volume there is 0.4% larger. Its gap on the k-mesh is then 3.36 eV. That gives a mean electronic permittivity of 3.23 and a static one of 12.6, with the lowest vibration at 30 cm⁻¹. That relaxation, and any run in PBEsol with phonons or Berry phases, count in this record's times, but not in its values."]}, "run_times": {"this_property": ["r²SCAN+U finite-difference Γ-point phonons with their ground state (104 atoms, 8 k-points, spin-polarised): 84 min on 16 vCPUs (AMD EPYC).", "r²SCAN+U single point with Berry-phase polarisation, 157 runs (104 atoms, 18 k-points, spin-polarised): 35 s to 12 min each on 16 vCPUs, summing to 10 h.", "HSE06 single point (104 atoms, 4 k-points, spin-polarised): 65 min on 32 vCPUs (Intel Xeon).", "HSE06 DFPT permittivity and Born charges with their ground state (104 atoms, 4 k-points, further k-points of its own for the field's response, spin-polarised): 50 min on 32 vCPUs (Intel Xeon).", "PBEsol+U single point, 3 runs (104 atoms, spin-polarised): from 27 s (8 k-points) to 3.0 min (40 k-points) on 16 vCPUs (Intel Xeon), summing to 4.0 min.", "PBEsol+U search for the lowest filling of the orbitals (104 atoms, 4 k-points, spin-polarised, light settings): 8.4 min on 16 vCPUs (Intel Xeon).", "PBEsol+U relaxation (104 atoms, 8 k-points, spin-polarised, 7 steps): 1.8 min on 16 vCPUs (Intel Xeon).", "PBEsol+U single point with band energies, 2 runs (104 atoms, 40 k-points, spin-polarised): 2.0 min (bands at 14 k-points) and 4.9 min (bands at 76 k-points) on 16 vCPUs (Intel Xeon).", "PBEsol+U DFPT Γ-point phonons, permittivity and Born charges with their ground state (104 atoms, 8 k-points, further k-points of its own for the field's response, spin-polarised): 69 min on 16 vCPUs (Intel Xeon).", "Together these used 273 vCPU-hours."]}}